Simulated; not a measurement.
{"formula": "Bi2Te3", "space_group": "R-3m", "property": "point defect", "of": {"defect": "Pb on Bi's site"}, "method": {"name": "HSE06 supercell at one k-point, with the atoms relaxed from where r²SCAN+rVV10 left them after a search in PBEsol, and corrected for its size, with r²SCAN+rVV10's changes of energy in a larger supercell of 95 atoms", "program": "VASP 6.6.1, with our DFT code for the band gap and the permittivities, and pydefect 0.10.1 for the correction", "known_error": "Only two deep acceptors' levels were checked, which were 0.06 and 0.13 eV deeper than measured; those tests had no larger supercell and no relaxation in the hybrid."}, "notes": ["Charges from +1 to −1 were calculated, in a supercell of 50 atoms whose images lie 11.6 Å apart. There, at one mean-value k-point, away from Γ, VASP relaxed twelve defect structures with PBEsol, and then, with r²SCAN+rVV10, the best at each charge that the defect held. A relaxation stops, often at its first step in the second functional, once it is predicted to gain under 4 meV more in the first or 8 meV in the second, and that gain is counted. One that runs out of steps may have up to 50 meV left. The size correction (after Kumagai and Oba) uses a static permittivity of 23 to 101 by axis.", "Spin–orbit coupling is left out, and could move a level in the 6p shell of Pb by half an eV or more, though hardly one in its 6s shell.", "Only the nearest neighbours are listed, so longer bonds may be left out.", "A shallow level's depth isn't the hybrid's own, since the model takes its mass and permittivity from the study in r²SCAN.", "The remaining notes are on the crystal's structure and ground state.", "The ground state's two gaps alone don't show whether spin–orbit coupling has inverted the bands.", "Without spin–orbit coupling, the gap in r²SCAN+rVV10 of a compound of Pb, Bi or Po can be far wider than the real one, as it is in PbTe and Bi₂Te₃.", "With spin–orbit coupling a gap in r²SCAN+rVV10 is usually too narrow, unless the bands are inverted, so it needn't be nearer the real one than the gap without."], "caution": "Some of these results are doubtful; see the notes after them.", "structure": {"cell": {"a": 4.393, "c": 31.468}, "sites": [["Bi", "6c", 0, 0, 0.3982], ["Te", "3a", 0, 0, 0], ["Te", "6c", 0, 0, 0.2141]], "relaxed_in": "r²SCAN+rVV10", "starting_structure": "a measured one from the Crystallography Open Database"}, "values": {"host_band_gap_eV": 0.87, "stable_charges": [0, -1], "transition_levels": [{"charges": "0/-1", "above_valence_band_eV": 0.0, "below_conduction_band_eV": 0.87, "kind": "shallow acceptor"}]}, "ground_state": {"method": "r²SCAN+rVV10", "program": "our DFT code", "energy_above_hull_meV_per_atom": 0, "magnetic_order": "none"}, "notes_on_the_results": {"notes": ["VASP then relaxed the perfect cell and two of the defect's structures in HSE06, on the same lattice but without dispersion forces. The perfect cell's atoms moved by up to 0.04 Å, which gained 0.05 eV, and the defect's structures were given the same moves beforehand. The valence-band top is the perfect cell's highest level, moved by r²SCAN's step from its k-point to the true top. The gap of 0.87 eV is HSE06's by our DFT code on r²SCAN's structure, plus the 0.01 eV by which relaxing widened it at the cell's k-point. These values leave out spin–orbit coupling, which narrows the ground state's gap by 0.63 eV.", "With r²SCAN+rVV10, VASP also relaxed the states that are stable or nearly so in a larger supercell, of 95 atoms whose images lie 15.2 Å apart, and corrected them likewise. That changed their energies by +0.02 eV at −1. HSE06 wasn't run in that cell, and its energies at those charges are given the same changes.", "As the Fermi level rises through the gap, the defect's charge goes from 0 to −1. (0/−1) is shallow: no deeper state of its hole was found, and a hydrogen-like model with a calculated band mass of 0.23 free-electron masses binds it by under 0.01 eV. No positive state was found to be stable in the gap.", "Counting from the valence-band top, the study from r²SCAN+rVV10's energies, in HSE06's gap of 0.86 eV on r²SCAN's structure, has (0/−1) shallow, under 0.01 eV from the valence-band top by a hydrogen-like model.", "At a charge of −1, it has 6 Te at 3.14 to 3.32 Å, where Bi had 6 Te at 3.05 to 3.24 Å.", "In HSE06 some of the charge is in a band at a charge of 0, so that state is left out.", "The defect's own relaxation in HSE06 gained 0.01 eV at −1.", "These further numbers aren't settled. A state at a charge of 0 isn't counted, since some of the charge is in a band. If it is counted, then by HSE06's own states, at 0 and −1, (0/−1) lies 0.04 eV above the valence-band top. The energy of so spread a hole depends on the cell. At its one k-point, the perfect crystal's highest filled level lies 0.14 eV below the valence-band top, and the hole gains up to 0.07 eV by exchange with itself.", "The remaining notes are on the crystal's structure and ground state.", "Learned potentials relaxed some other structures of this formula and put them higher, and DFT didn't calculate them, so one may still be lower."]}, "run_times": {"this_property": ["Our DFT code, r²SCAN single point, 2 runs (5 atoms): 4 s (64 k-points) and 5 s (338 k-points) on 4 vCPUs (AMD EPYC).", "Our DFT code, r²SCAN single point with band energies, 3 runs (5 atoms): from 5 s (144 k-points, bands at 23 k-points) to 10 s (144 k-points, bands at 94 k-points) on 4 vCPUs (AMD EPYC), summing to 21 s.", "Our DFT code, HSE06 single point with band energies (5 atoms, 100 k-points, bands at 6 k-points): 66 s on 16 vCPUs (AMD EPYC).", "Our DFT code, r²SCAN DFPT Γ-point phonons, permittivity and Born charges with their ground state (5 atoms, 338 k-points, 3,136-point k-mesh for the density and further k-points of its own for the field's response): 84 s on 16 vCPUs (AMD EPYC).", "pydefect, finite-size charge corrections, 13 runs: 2 to 3 s each on 4 vCPUs (AMD EPYC), summing to 32 s.", "Its runs, timed or not, include those on the perfect crystal, and the semilocal search for the defect's structures."]}}